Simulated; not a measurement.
{"formula": "Sr2MnTe3", "space_group": "Pnma", "property": "electric field gradients and quadrupole couplings", "method": {"name": "r²SCAN+rVV10", "program": "dft", "known_error": "In our tests on 74 crystals, none a known magnet or with a U, 83 quadrupole couplings lay typically 10% from the measured ones, but small ones can be far off, and in four salts with nearly degenerate d orbitals Fe's Mössbauer splittings were mostly 1.6 to 3 times too large."}, "notes": ["The gradients are for atoms at rest. Vzz is the tensor's principal value of largest size. A coupling is the size of eQVzz/h, for the isotope's tabulated quadrupole moment Q (Stone, IAEA, INDC(NDS)-0833, 2021). A site's number counts its element's sites in the structure's order.", "Spin–orbit coupling is left out, which can move the gradients at and beside Te. In our tests it moved some heavy elements' by next to nothing, and Bi's in Bi₂Se₃ by over half.", "The gradients are those of the magnetic state, whose order, uneven filling of the orbitals or slight distortion can give a site a gradient or an asymmetry that the structure's symmetry forbids. Where it makes a site's atoms differ, the largest is given. An NQR line leaves out the hyperfine field of that order, which would split it.", "The remaining notes are on the crystal's structure and ground state.", "Without a U, the gap in r²SCAN+rVV10 of a compound with moments on an open d shell can be several times too narrow.", "With spin–orbit coupling a gap in r²SCAN+rVV10 is usually too narrow, so it needn't be nearer the real one than the gap without.", "r²SCAN+rVV10 can choose the wrong magnetic order, or give one to a crystal that really has none."], "caution": "Some of these results are doubtful; see the notes after them.", "structure": {"cell": {"a": 9.435, "b": 4.551, "c": 18.402}, "sites": [["Sr", "4c", 0.0753, 0.25, 0.2139], ["Sr", "4c", 0.2464, 0.25, 0.9619], ["Mn", "4c", 0.128, 0.25, 0.6361], ["Te", "4c", 0.0115, 0.25, 0.4019], ["Te", "4c", 0.191, 0.25, 0.7788], ["Te", "4c", 0.3839, 0.25, 0.5719]], "relaxed_in": "r²SCAN+rVV10", "starting_structure": "a calculated one from the Alexandria database"}, "values": {"sites": {"Sr1": {"Vzz_1e21_V_per_m2": -1.8, "asymmetry": 0.51, "isotope": "87Sr", "quadrupole_coupling_size_MHz": 13.2, "highest_NQR_line_MHz": 2.16}, "Sr2": {"Vzz_1e21_V_per_m2": -1.95, "asymmetry": 0.71, "isotope": "87Sr", "quadrupole_coupling_size_MHz": 14.4, "highest_NQR_line_MHz": 2.3}, "Mn": {"Vzz_1e21_V_per_m2": -0.67, "asymmetry": 0.6, "Vzz_axis": "at 25° to its shortest bond (to Te)", "isotope": "55Mn", "quadrupole_coupling_size_MHz": 5.36, "highest_NQR_line_MHz": 1.51}, "Te1": {"Vzz_1e21_V_per_m2": 10.2, "asymmetry": 1.0}, "Te2": {"Vzz_1e21_V_per_m2": 7.01, "asymmetry": 0.2}, "Te3": {"Vzz_1e21_V_per_m2": 6.4, "asymmetry": 0.21}}}, "ground_state": {"method": "r²SCAN+rVV10", "program": "dft", "energy_above_hull_meV_per_atom": 41, "magnetic_order": "antiferromagnetic"}, "notes_on_the_results": {"notes": ["By Löwdin's projections, Mn's d orbitals hold 5.42 electrons, and dxy + dx²−y² − (dxz + dyz)/2 − dz² is −0.02, with z along the axis of Vzz. These counts move charge from anions to cations, so they compare only between sites with like neighbours, and to about 0.03 electron. A positive imbalance makes Vzz more positive, but uneven p orbitals, which aren't counted, often outweigh it.", "Where the asymmetry is near 1, Vzz's sign and axis say little.", "The remaining notes are on the crystal's structure and ground state.", "The ground state's band edges weren't searched for again with spin–orbit coupling, so its gap with that may be too wide."]}, "run_times": {"this_property": ["r²SCAN+rVV10 single point with electric field gradients (48 atoms, 24 k-points, spin-polarised): 5.3 min on 16 vCPUs (AMD EPYC).", "r²SCAN+rVV10 single point (48 atoms, 24 k-points, spin-polarised): 6.0 min on 16 vCPUs (AMD EPYC).", "Together these used 3.0 vCPU-hours."]}}